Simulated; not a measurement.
{"formula": "GaAlAs2", "space_group": "P-4m2", "property": "a dopant's or impurity's charge states, levels and formation energy", "of": {"defect": "Sc on Ga's site"}, "series": ["Guests on Ga's site in GaAlAs2 (P-4m2)", "Sc on Ga's site in different crystals"], "results": {"r²SCAN": {"method": {"name": "r²SCAN supercell at one k-point, searched from several starting structures in PBEsol, corrected for its size, and set against HSE06's band edges, with the energies of the states that are stable or nearly so from a larger supercell of 96 atoms at four k-points", "program": "VASP 6.6.1 for the supercells and the alignment of the band edges, and our DFT code for the host's permittivities, gap in HSE06 and competing phases, with our own scripts for the search, the relaxations and the size correction", "known_error": "As it's run here, against 16 measured levels of s and p elements on a site (12 in Si or Ge), this method was 0.09 eV off on average, or 7% of the gap (34% at worst), where guessing mid-gap is 31% off. That passed our mark. It gave no value for 2 more. The tests of the method as it's run here weren't blind: the calculation, and our rules for which values count, were refined after results on those cases had been seen, though nothing was fitted to them. Formation energies were checked only for 8 interstitial 3d metals in Si, and were 0.43 eV (16%) from measured ones on average, and mostly too low.", "formation_energies": "They are VASP's, all lowered by 0.02 eV, which is our DFT code's difference from it on single points at a charge of 0, each with its own elements. That is because VASP's PAW files here are lighter."}, "values": {"host_band_gap_in_HSE06_eV": 1.85, "stable_charges": [0], "transition_levels": [], "formation_energy_with_fermi_level_at_valence_band_top_eV": {"0": 1.5, "-1": 3.64}, "formation_energy_with_fermi_level_in_mid_gap_eV": 1.5, "growth_for_these_energies": {"favours_the_defect": "most", "chemical_potentials_from_elements_at_0_K_eV": {"Sc": -3.19, "Ga": -0.9}, "in_equilibrium_with": ["solid GaAs from the Materials Project", "solid ScAs from the Materials Project"]}}, "bader_charges": {"method": "Bader's partition of r²SCAN's density in our DFT code, on VASP's structures and spins, in units of e. They are usually much smaller than formal charges.", "by_the_cell's_charge": {"0": {"guest": 1.67, "atom_that_it_replaces": 0.79, "nearest_neighbours": [{"element": "As", "count": 4, "mean_charge": -1.68, "in_the_perfect_crystal": -1.45}]}}}, "second_code": {"method": "Our DFT code repeated the stable states in r²SCAN as single points on VASP's structures and spins, with its own PAW files and its own energies of the elements. It then searched each for a lower electronic state, with the spin free and the atoms held. The structures, the band edges, any change in a larger supercell and any hydrogen-like estimate are taken from the first calculation, so those aren't checked.", "formation_energy_from_the_elements_in_mid_gap": {"VASP_eV": -0.76, "dft_eV": -0.79, "difference_as_percent": -2.9}, "search_by_charge": {"0": "It found no state more than 0.05 eV lower."}}}, "HSE06": {"method": {"name": "HSE06 supercell at one k-point, with the atoms relaxed from where r²SCAN left them after a search in PBEsol, and corrected for its size, with r²SCAN's changes of energy in a larger supercell of 96 atoms at four k-points", "program": "Our DFT code, after the semilocal runs in VASP 6.6.1, with our own scripts for the search, the relaxations and the size correction", "known_error": "As it's run here, against 18 measured levels of s and p elements on a site (13 in Si or Ge), this method was 0.08 eV off on average, or 9% of the gap (36% at worst), and mostly too high, where guessing mid-gap is 32% off. That passed our mark. The tests of the method as it's run here weren't blind: the calculation, and our rules for which values count, were refined after results on those cases had been seen, though nothing was fitted to them."}, "values": {"host_band_gap_eV": 1.85, "stable_charges": [0], "transition_levels": []}}, "DD-RSH-CAM": {"method": {"name": "DD-RSH-CAM supercell at one k-point, with the atoms relaxed from where r²SCAN left them after a search in PBEsol, and corrected for its size, with r²SCAN's changes of energy in a larger supercell of 96 atoms at four k-points", "program": "Our DFT code, after the semilocal runs in VASP 6.6.1, with our own scripts for the search, the relaxations and the size correction", "known_error": "As it's run here, against 16 measured levels of s and p elements on a site (13 in Si or Ge), this method was 0.10 eV off on average, or 10% of the gap (42% at worst), and mostly too high, where guessing mid-gap is 31% off. That passed our mark. It gave no value for 2 more. The tests of the method as it's run here weren't blind: the calculation, and our rules for which values count, were refined after results on those cases had been seen, though nothing was fitted to them."}, "values": {"host_band_gap_eV": 2.01, "stable_charges": [0], "transition_levels": []}}}, "agreement": "The functionals r²SCAN, HSE06 and DD-RSH-CAM agree that this defect stays neutral, with no donor or acceptor level. These results aren't independent: the hybrids start from r²SCAN's structures and spins, or from each other's, and try no other charge, and r²SCAN takes HSE06's band edges.", "formation_energy_from_the_elements_in_mid_gap": {"about": "The guest comes from its element at 0 K, and any atom that it replaces returns to its own, so no compound limits their chemical potentials. The Fermi level is in the middle of HSE06's gap, and each method has its own lowest charge there. The elements have r²SCAN's structures and magnetic orders in each method, but for weak moments and moves worth under 0.05 eV, and any change that r²SCAN found in a larger supercell is added in each. Unless it's noted otherwise, the r²SCAN and rev-vdW-DF2 values are VASP's, shifted by our DFT code's difference from it on single points in r²SCAN. The HSE06 value comes from the same code and supercells as its levels, with no dispersion forces. The rev-vdW-DF2 value comes from single points in VASP on r²SCAN's structures and spins, at each charge within 0.5 eV of the lowest in r²SCAN. HSE06's and rev-vdW-DF2's formation energies haven't been checked against measurements. HSE06's value rests on elemental Sc, and a hybrid is poorly suited to a metal with partly filled d bands.", "r²SCAN": {"program": "VASP, shifted towards our DFT code", "charge": 0, "energy_eV": -0.79}, "HSE06": {"program": "our DFT code", "charge": 0, "energy_eV": -0.71, "by_charge_with_fermi_level_at_valence_band_top_eV": {"0": -0.71}}, "rev-vdW-DF2": {"program": "VASP, shifted towards our DFT code", "charge": 0, "energy_eV": -0.55}, "agreement": {"on_the_sign": "they agree", "spread_eV": 0.24, "spread_as_percent_of_the_mean_size": 35}}, "explaining_quantities": {"about": "These are for the first supercell, and the charges that came out stable, except those whose energy is only an estimate. Each functional relaxes from the last one's structure, and stops once it's predicted to gain under 8 meV more (16 in r²SCAN, after its first step), so distances may be a few hundredths of an Å off its own minimum, or still the last one's. One k-point can split bonds that should be equal, by as much as 6% for a soft centre in a narrow gap, and so a splitting of that size doesn't show a real distortion. A guest's move off its site may be false too. Orbitals are Kohn–Sham ones at the supercell's one k-point, which misses the band edges, and count from that functional's own valence-band top with no correction for the cell's charge, so they aren't transition levels. The nearest atoms needn't all be bonded.", "host_band_edges_on_r²SCAN's_structure_with_the_mean_potentials_aligned": {"r²SCAN": {"valence_band_top_eV": 0.0, "conduction_band_bottom_eV": 1.45}, "HSE06": {"valence_band_top_eV": -0.2, "conduction_band_bottom_eV": 1.65}}, "host_static_permittivity_in_r²SCAN_principal_values": [11.8, 11.8, 11.8], "r²SCAN": {"moments_and_shares": "within VASP's atomic spheres", "nearest_atoms_of_the_replaced_atom_Å": {"As": [2.46, 2.46, 2.46, 2.46]}, "by_charge": {"0": {"no_atom_moved_in_this_functional": true, "nearest_atoms_Å": {"As": [2.58, 2.58, 2.59, 2.59]}, "guest_off_its_site_Å": 0.04, "largest_move_of_a_host_atom_Å": 0.15, "the_cell's_moment_μB": 0, "highest_filled_orbital": {"eV": -0.21, "percent_on_the_guest": 5}, "lowest_empty_orbital": {"eV": 1.86, "percent_on_the_guest": 51}}}}, "HSE06": {"moments_and_shares": "Hirshfeld's and Voronoi's, in our DFT code", "nearest_atoms_of_the_replaced_atom_Å": {"As": [2.46, 2.46, 2.46, 2.46]}, "by_charge": {"0": {"nearest_atoms_Å": {"As": [2.6, 2.6, 2.61, 2.61]}, "guest_off_its_site_Å": 0.03, "largest_move_of_a_host_atom_Å": 0.16, "the_cell's_moment_μB": 0, "highest_filled_orbital": {"eV": -0.24, "percent_on_the_guest": 3}, "lowest_empty_orbital": {"eV": 2.26, "percent_on_the_guest": 21}}}}, "DD-RSH-CAM": {"moments_and_shares": "Hirshfeld's and Voronoi's, in our DFT code", "nearest_atoms_of_the_replaced_atom_Å": {"As": [2.46, 2.46, 2.47, 2.47]}, "by_charge": {"0": {"no_atom_moved_in_this_functional": true, "nearest_atoms_Å": {"As": [2.58, 2.58, 2.59, 2.59]}, "guest_off_its_site_Å": 0.04, "largest_move_of_a_host_atom_Å": 0.15, "the_cell's_moment_μB": 0, "highest_filled_orbital": {"eV": -0.24, "percent_on_the_guest": 3}, "lowest_empty_orbital": {"eV": 2.36, "percent_on_the_guest": 16}}}}}, "structure": {"host": {"relaxed_in": "r²SCAN", "relaxed_by": "our DFT code", "cell": {"a": 4.014, "c": 5.669}, "sites": [["Ga", "1a", 0, 0, 0], ["Al", "1c", 0.5, 0.5, 0.5], ["As", "2g", 0, 0.5, 0.2507]], "starting_structure": "an ordered model of a disordered alloy, made by putting other elements into a structure from the Materials Project or the Crystallography Open Database and relaxing it with the learned potential PET-OMat"}, "defect_in_r²SCAN": {"supercell_vectors_Å": [[-4.014, -8.028, -5.669], [4.014, -8.028, 5.669], [-8.028, 4.014, 5.669]], "the_16_nearest_atoms_from_the_guest_by_charge_Å": {"0": [["As", 0.0, 2.12, 1.47], ["As", 0.0, -2.12, 1.46], ["As", 2.09, -0.01, -1.52], ["As", -2.09, -0.02, -1.52], ["Ga", -0.01, 4.02, -0.05], ["Al", -2.02, 2.02, 2.83], ["Al", 2.02, -2.04, 2.83], ["Ga", 4.03, -0.01, -0.02], ["Al", 2.03, 2.04, 2.83], ["Al", -2.02, -2.05, 2.83], ["Ga", 0.01, -4.04, -0.04], ["Ga", -4.05, -0.02, -0.05], ["Al", -2.03, 2.0, -2.9], ["Al", 2.03, 2.0, -2.9], ["Al", 2.03, -2.03, -2.9], ["Al", -2.03, -2.03, -2.9]]}}}, "notes": {"on all the methods": ["Charges from +2 to −2 were calculated, in a supercell of 48 atoms whose images lie 10.6 Å apart. There, at one mean-value k-point, away from Γ, VASP relaxed 23 defect structures with PBEsol, and then, with r²SCAN, the best at each charge that the defect held. A relaxation stops, often at its first step in the second functional, once it is predicted to gain under 4 meV more in the first or 8 meV in the second (16 after its first step), and that gain is counted. One that runs out of steps may have up to 50 meV left. The size correction (after Kumagai and Oba) uses a static permittivity of 11.8. Of the structures in PBEsol, 8 began from random distortions, at charges of 0 and −1. Where PBEsol left other forms near the best there, the lowest few were relaxed in r²SCAN too. That stage found no clearly lower state that is counted.", "An electron that might trap itself beside it wasn't sought.", "Only the nearest neighbours are listed, so longer bonds may be left out.", "Every value leaves out spin–orbit coupling, which in r²SCAN narrows the host's gap by 0.10 eV (7%).", "The host was relaxed with its symmetry kept. On a coarser k-mesh that both codes took, VASP's gap with the supercell's PAW files differs from our DFT code's in HSE06 by −0.003 eV (−0.2%), and in DD-RSH-CAM by −0.003 eV (−0.2%).", "DD-RSH-CAM's share of exact exchange comes from the electronic permittivity in r²SCAN, and wasn't made self-consistent. Fitted to the screening in the random-phase approximation on r²SCAN's bands, its inverse range is 1.20 Å⁻¹.", "The search can still miss a lower structure. In 91 settled defects of a random sample, twelve further random starting structures at each charge that they held lowered the least energy at some Fermi level by over 0.1 eV in 11, in r²SCAN's first supercell. The median of those falls was 0.4 eV (17% of the gap), and the largest 1.9 eV. Counting unstable charges too, 27 of 424 states fell by over 0.1 eV. This record's values include no such further random structures.", "To scale any error here, 0.1 eV is 5.4% of this crystal's gap in HSE06. The tests and other runs of ours that the methods' notes cite mostly used earlier builds of the programs."], "on r²SCAN": ["Aligned by the mean electrostatic potential, HSE06's valence-band top lies 0.20 eV below r²SCAN's, and its conduction-band bottom 0.19 eV above r²SCAN's, whose gap is 1.45 eV with the supercell's settings. Unless it is said below, a deep level stays put while those edges move, so its depth changes by that edge's shift.", "With r²SCAN, VASP also relaxed the states that are stable or nearly so in a larger supercell, of 96 atoms whose images lie 13.9 Å apart, and corrected them likewise. That changed their energies by +0.06 eV at 0. In that cell they and the perfect crystal were last relaxed with four k-points in place of one, which by itself changed their energies by up to 0.03 eV. One more state was run in that cell, but at a charge of −1, a carrier that was held in the first cell didn't stay localised there by our test, which can be too strict, so its energy is less sure. The results include those changes, while the structures are the first cell's. Any other charge takes the change of the nearest one that was repeated. Counting from the valence-band top, the first cell alone gave no level in the gap.", "The defect is neutral at every Fermi level, with no level in the gap. No negative state was found to be stable in the gap (though the crossing (0/−1) lies only 0.29 eV inside the conduction band).", "At a charge of 0, it has 4 As at 2.58 Å, where Ga had 4 As at 2.46 Å.", "These energies put the crystal 4 meV per atom above its competing phases of other formulas, which is within the functional's error, so it is taken as level with them, which narrows the chemical potentials' range or fixes them.", "Where Sc has a partly filled d or f shell, its levels are less sure, since r²SCAN misplaces such a shell.", "With the Fermi level at the valence-band top, the formation energy is 6.52 eV at a charge of −2. By these runs that charge is never stable, and in a larger cell the defect may not keep it.", "The chemical potentials rest on energies at 0 K in r²SCAN, by our DFT code, of the elements, the host and any competing phases, each relaxed within its symmetry and searched for lower magnetic states in small cells. Those phases were picked from lists of known and predicted crystals by earlier calculations and learned potentials' estimates, so one may have been missed. Unmeasured cells that seem to be only the host with a little of the guest weren't counted.", "The formation energy depends only on the difference between the two chemical potentials, and other pairs may give the same."], "on HSE06": ["Our DFT code then relaxed the perfect cell and three of the defect's structures in HSE06, on the same lattice. The perfect cell's atoms hardly moved. The valence-band top and the gap of 1.85 eV are HSE06's by our DFT code for the crystal's own cell, whose atoms were relaxed likewise, but on a k-mesh and with its symmetry kept. That hardly changed the gap.", "At each structure's end our DFT code searched for a lower electronic state, with the net spin free. The atoms were held in that search, so it can miss a state that is lower only once they have moved. For the states that count it found none more than 0.03 eV lower.", "With r²SCAN, VASP also relaxed the states that are stable or nearly so in a larger supercell, of 96 atoms whose images lie 13.9 Å apart, and corrected them likewise. That changed their energies by +0.06 eV at 0. In that cell they and the perfect crystal were last relaxed with four k-points in place of one, which by itself changed their energies by up to 0.03 eV. One more state was run in that cell, but at a charge of −1, a carrier that was held in the first cell didn't stay localised there by our test, which can be too strict, so its energy is less sure. HSE06 wasn't run in that cell, and its energies at those charges are given the same changes. Any other charge takes the change of the nearest one that was repeated.", "The defect is neutral at every Fermi level, with no level found in the gap. No positive state was found to be stable in the gap. No negative state was found to be stable in the gap (though the crossing (0/−1) lies only 0.35 eV inside the conduction band).", "Counting from the valence-band top, the study from r²SCAN's energies, in the same gap, has no level in the gap.", "At a charge of 0, it has 4 As at 2.60 Å, where Ga had 4 As at 2.46 Å.", "The defect's own relaxation in HSE06 gained 0.00 eV at 0, 0.00 eV at −1 and 0.01 eV at −2.", "Where Sc has a partly filled d or f shell, its levels are less sure, since its starting structures and spins come from semilocal functionals, and a hybrid too can misplace such a shell."], "on DD-RSH-CAM": ["Our DFT code then relaxed the perfect cell and three of the defect's structures in DD-RSH-CAM, on the same lattice. The perfect cell's atoms moved by up to 0.01 Å, which gained 0.01 eV, and the defect's structures were given the same moves beforehand. The valence-band top and the gap of 2.01 eV are DD-RSH-CAM's by our DFT code for the crystal's own cell, whose atoms were relaxed likewise, but on a k-mesh and with its symmetry kept. That narrowed the gap by 0.01 eV. DD-RSH-CAM's share of exact exchange falls from 100% at short range to 10% at long range, which is the inverse of the crystal's electronic permittivity, and is half way between at 0.4 Å.", "At each structure's end our DFT code searched for a lower electronic state, with the net spin free. The atoms were held in that search, so it can miss a state that is lower only once they have moved. For the states that count it found none more than 0.03 eV lower.", "With r²SCAN, VASP also relaxed the states that are stable or nearly so in a larger supercell, of 96 atoms whose images lie 13.9 Å apart, and corrected them likewise. That changed their energies by +0.06 eV at 0. In that cell they and the perfect crystal were last relaxed with four k-points in place of one, which by itself changed their energies by up to 0.03 eV. One more state was run in that cell, but at a charge of −1, a carrier that was held in the first cell didn't stay localised there by our test, which can be too strict, so its energy is less sure. DD-RSH-CAM wasn't run in that cell, and its energies at those charges are given the same changes. Any other charge takes the change of the nearest one that was repeated.", "The defect is neutral at every Fermi level, with no level found in the gap. No positive state was found to be stable in the gap. No negative state was found to be stable in the gap (though the crossing (0/−1) lies only 0.23 eV inside the conduction band).", "Counting from the valence-band top, the study from r²SCAN's energies, in HSE06's gap of 1.8 eV, has no level in the gap.", "At a charge of 0, it has 4 As at 2.59 Å, where Ga had 4 As at 2.46 Å.", "The defect's own relaxation in DD-RSH-CAM gained 0.00 eV at 0, 0.01 eV at −1 and 0.01 eV at −2.", "Where Sc has a partly filled d or f shell, its levels are less sure, since its starting structures and spins come from semilocal functionals, and a hybrid too can misplace such a shell."]}, "run_times": ["HSE06 single point, with a search for lower states, in our DFT code (48 atoms): 100 s on 8 vCPUs (AMD EPYC).", "HSE06 relaxation, with a search for lower states, in our DFT code, 4 runs (48 atoms): 65 to 261 s each on 8 vCPUs (AMD EPYC, Intel Xeon).", "HSE06 band edges of the host in our DFT code (4 atoms): 5 s on 16 vCPUs (AMD EPYC).", "HSE06 relaxation of the host's own cell in our DFT code (4 atoms): 9 s on 8 vCPUs (AMD EPYC).", "HSE06 band edges of the host in our DFT code (4 atoms): 15 s on 8 vCPUs (Intel Xeon).", "DD-RSH-CAM single point, with a search for lower states, in our DFT code (48 atoms): 183 s on 8 vCPUs (AMD EPYC).", "DD-RSH-CAM relaxation, with a search for lower states, in our DFT code, 4 runs (48 atoms): 120 to 367 s each on 8 vCPUs (AMD EPYC).", "DD-RSH-CAM band edges of the host in our DFT code (4 atoms): 6 s on 16 vCPUs (AMD EPYC).", "DD-RSH-CAM relaxation of the host's own cell in our DFT code (4 atoms): 11 s on 8 vCPUs (AMD EPYC).", "DD-RSH-CAM band edges of the host in our DFT code (4 atoms): 22 s on 8 vCPUs (Intel Xeon).", "HSE06 single point of a reference in our DFT code, 2 runs (2 to 4 atoms): 18 to 23 s each on 8 vCPUs (AMD EPYC).", "r²SCAN single point, with a search for lower states, in our DFT code, 2 runs (48 atoms): 26 to 27 s each on 8 vCPUs (AMD EPYC).", "r²SCAN single point of a reference in our DFT code, 2 runs (2 to 4 atoms): 4 to 13 s each on 8 vCPUs (AMD EPYC)."]}